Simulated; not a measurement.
{"formula": "Ba2Zn4In3Sn", "space_group": "P-4m2", "property": "Mössbauer parameters", "of": {"nucleus": "119Sn"}, "method": {"name": "r²SCAN", "program": "dft", "known_error": "In our tests its isomer shifts missed 27 measured ones by 0.12 mm/s on average, and its splittings were typically a quarter off, and too large for tin(II)."}, "notes": ["The parameters are for atoms at rest. Velocities are for the γ ray of 23.87 keV. The splitting has the sign of eQVzz, for the excited level's tabulated quadrupole moment Q of −132 mb (Stone, IAEA, INDC(NDS)-0833, 2021).", "The isomer shift is against CaSnO₃ or SnO₂, from the density at the nucleus by a straight line that is fitted to the measured shifts of 27 sites. How well it ranks similar crystals hasn't been tested.", "Spin–orbit coupling is left out, which can move the gradients at and beside In and Sn. In our tests it moved some heavy elements' by next to nothing, and Bi's in Bi₂Se₃ by over half."], "structure": {"cell": {"a": 4.716, "c": 11.483}, "sites": [["Ba", "2g", 0, 0.5, 0.2451], ["Zn", "1a", 0, 0, 0], ["Zn", "1b", 0.5, 0.5, 0], ["Zn", "2g", 0, 0.5, 0.6377], ["In", "1c", 0.5, 0.5, 0.5], ["In", "2g", 0, 0.5, 0.8752], ["Sn", "1d", 0, 0, 0.5]], "relaxed_in": "r²SCAN", "starting_structure": "a calculated one from the Alexandria database"}, "values": {"sites": {"Sn": {"isomer_shift_mm_per_s": 2.18, "quadrupole_splitting_mm_per_s": 1.19, "Vzz_1e21_V_per_m2": -14.4, "asymmetry": 0, "Vzz_axis": "along c"}}}, "ground_state": {"method": "r²SCAN", "program": "dft", "energy_above_hull_meV_per_atom": 58, "magnetic_order": "none"}, "notes_on_the_results": {"notes": ["By Löwdin's projections, Sn's valence shell holds 1.53 s and 3.06 p electrons, of which the p orbital along the axis of Vzz holds 1.18 electrons, and the two across it 0.94 each on average. These counts move charge from anions to cations, so they compare only between sites with like neighbours, and to about 0.03 electron. In our tests such counts followed large changes of a gradient, but not always those of about 10%. In a few test crystals an s electron was worth about +3.6 mm/s of shift, and a p electron −0.4."]}, "run_times": {"this_property": ["r²SCAN single point with electric field gradients, 2 runs (10 atoms): 19 s (726 k-points) and 30 s (1,440 k-points) on 16 vCPUs (AMD EPYC).", "r²SCAN single point (10 atoms, 384 k-points): 45 s on 4 vCPUs (AMD EPYC).", "Together these used 16 vCPU-minutes."]}}